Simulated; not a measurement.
{"formula": "LiPbP3O9", "space_group": "P-1", "property": "spin–orbit splittings at the band edges", "method": {"name": "r²SCAN with spin–orbit coupling", "program": "dft", "known_error": "In our tests on 11 semiconductors with no atom heavier than tellurium, r²SCAN's split-off energies were typically 5% under the measured ones (in Carrier and Wei, arXiv:cond-mat/0403409), while its gaps are usually too narrow, and its spin splittings have had only one test against measurement (Sakano et al., arXiv:1205.3005)."}, "notes": ["The bands, and so the gap, were made self-consistent with spin–orbit coupling, with no atom moved.", "The crystal has an inversion, which with time reversal keeps every level twofold, so no band's spins are split.", "Coordinates of k are in the reciprocal axes of the conventional cell.", "The remaining notes are on the crystal's structure and ground state.", "The gap in r²SCAN is typically 20 to 30% too narrow, by our tests.", "With spin–orbit coupling a gap in r²SCAN is usually too narrow, so it needn't be nearer the real one than the gap without."], "values": {"r²SCAN_gap_without_the_coupling_eV": 5.24, "r²SCAN_gap_with_the_coupling_eV": 4.76, "valence_top_at": "near k = (0.46, 0.44, 0.29)", "conduction_bottom_at": "near k = (0.03, 0.26, −0.44)", "valence_spin_splitting_meV": 0, "valence_spin_splitting_coefficient_α_eV_Å": 0, "conduction_spin_splitting_meV": 0, "conduction_spin_splitting_coefficient_α_eV_Å": 0}, "structure": {"cell": {"a": 6.793, "b": 7.267, "c": 7.432, "alpha": 83.64, "beta": 79.53, "gamma": 82.07}, "sites": [["Li", "2i", 0.04, 0.1739, 0.1724], ["Pb", "2i", 0.4754, 0.7699, 0.8476], ["P", "2i", 0.0857, 0.6132, 0.2163], ["P", "2i", 0.2664, 0.842, 0.4395], ["P", "2i", 0.3489, 0.2808, 0.7719], ["O", "2i", 0.1262, 0.7464, 0.0491], ["O", "2i", 0.1415, 0.4098, 0.2027], ["O", "2i", 0.1494, 0.3517, 0.6924], ["O", "2i", 0.18, 0.6675, 0.3829], ["O", "2i", 0.2047, 0.8498, 0.6417], ["O", "2i", 0.233, 0.0095, 0.3103], ["O", "2i", 0.3243, 0.1138, 0.908], ["O", "2i", 0.4332, 0.4334, 0.8417], ["O", "2i", 0.4922, 0.2255, 0.5839]], "relaxed_in": "r²SCAN", "starting_structure": "a measured one from the Crystallography Open Database"}, "ground_state": {"method": "r²SCAN", "program": "dft", "energy_above_hull_meV_per_atom": 1, "magnetic_order": "none"}, "notes_on_the_results": {"notes": ["Without the coupling, neither edge is a threefold level that lies clear of the other bands, so no split-off energy is given."]}, "run_times": {"this_property": ["r²SCAN+SOC single point with band energies (28 atoms, 36 k-points, with a search for the band edges over many further k-points): 39 s on 16 vCPUs (AMD EPYC)."]}}